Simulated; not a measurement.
{"formula": "As2S3", "space_group": "P2_1/c", "property": "relaxed structure and ground state", "method": {"name": "revPBE+D3", "program": "dft", "in_general": "The crystal is relaxed with density functional theory in a plane-wave PAW code, using revPBE+D3, with spin. That is revPBE, a GGA functional, with the D3(BJ) correction for dispersion forces. DFT starts from a learned potential's guess (PET-MAD or PET-OMat) where that lies near the starting structure, and from the starting structure too where the guess goes far. A few collinear magnetic orders are tried wherever a moment survives, and the relaxation keeps the starting symmetry unless such an order lowers it. All this is at 0 K, for perfectly ordered crystals, without zero-point energy, spin–orbit coupling or a Hubbard U."}, "values": {"volume_Å3_per_atom": 20.58, "density_g_per_cm3": 3.97, "formation_energy_eV_per_atom": -0.151, "band_gap_eV": 1.36, "least_direct_gap_eV": 1.58, "magnetic_order": "none"}, "structure": {"cell": {"a": 3.905, "b": 9.124, "c": 12.164, "beta": 108.3}, "sites": [["As", "4e", 0.127, 0.311, 0.2388], ["As", "4e", 0.3951, 0.1746, 0.0109], ["S", "4e", 0.0802, 0.7, 0.1206], ["S", "4e", 0.1639, 0.0889, 0.1537], ["S", "4e", 0.3924, 0.6117, 0.8988]], "relaxed_in": "revPBE+D3", "starting_structure": "a measured one from the Crystallography Open Database", "before_relaxation": {"space_group": "P2_1/c", "cell": {"a": 4.256, "b": 9.577, "c": 12.191, "beta": 109.75}, "sites": [["As", "4e", 0.098, 0.3083, 0.2353], ["As", "4e", 0.374, 0.1788, 0.0132], ["S", "4e", 0.0634, 0.7065, 0.1223], ["S", "4e", 0.1627, 0.1028, 0.1526], ["S", "4e", 0.3934, 0.6213, 0.9015]]}}, "measured": ["Measured at an unlisted temperature: a = 4.256 Å, b = 9.577 Å, c = 12.191 Å and β = 109.75° (Mullen and Nowacki, Zeitschrift für Kristallographie 136, 48, 1972; COD 9008211). The relaxed volume is 12.0% smaller. In the measured cell, the relaxed fractional coordinates put every atom within 0.14 Å of its measured place."], "notes_on_the_results": {"notes": ["Relaxed As₂S₃: space group P2_1/c, 20 atoms in the primitive cell, 20.58 Å³ per atom, 3.97 g/cm³", "Neighbours: As1 has 3 S (2 at 2.30 and 1 at 2.34 Å) [AsS₃ trigonal pyramid]. As2 has 3 S (1 at 2.26 and 2 at 2.33 Å) [AsS₃ trigonal pyramid]. S1 has 2 As at 2.33 and 2.34 Å (85° apart). S2 has 2 As at 2.30 and 2.33 Å (98° apart). S3 has 2 As at 2.26 and 2.30 Å (101° apart).", "The strongest bonds, judged by their lengths, form layers, and the shortest contact between those is S–S at 3.10 Å.", "DFT ends in this structure both from the starting structure and from a learned potential's guess.", "Formation energy: −0.151 eV per atom, from grey As (space group R-3m) and orthorhombic S₈ (space group Fddd).", "Magnetism: no moments survive from a start with parallel spins.", "Band gap (revPBE+D3): 1.36 eV, indirect, from a point near k = (0.3, 0, −0.08) to a point near k = (0.1, 0.3, −0.37). The least direct gap is 1.58 eV, at Γ. Here k is in the reciprocal axes of the conventional cell."]}, "run_times": {"this_calculation": ["revPBE+D3 single point, 2 runs (20 atoms, 20 k-points, spin-polarised): 57 to 85 s each on 4 vCPUs (Intel Xeon).", "revPBE+D3 relaxation, 2 runs (20 atoms): 14 s (96 k-points, 2 steps) and 2.2 min (20 k-points, 14 steps) on 16 vCPUs.", "revPBE+D3 relaxation, 3 runs (20 atoms): from 2.7 min (12 k-points, 7 steps) to 2.9 min (24 k-points, 7 steps) on 4 vCPUs (Intel Xeon), summing to 8.4 min.", "revPBE+D3 single point with band energies, 3 runs (20 atoms, 24 k-points): from 6 s (bands at 44 k-points) to 21 s (bands at 70 k-points) on 16 vCPUs (AMD EPYC), summing to 45 s.", "revPBE+D3 single point with band energies (20 atoms, 24 k-points, bands at 17 k-points): 23 s on 4 vCPUs (AMD EPYC).", "s-dftd3, D3 dispersion energies at several volumes (20 atoms): 1 s on 4 vCPUs (AMD EPYC).", "Together these used 96 vCPU-minutes."]}}